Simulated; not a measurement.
{"formula": "Pt3InO6", "space_group": "Cmmm", "property": "electric field gradients and quadrupole couplings", "method": {"name": "r²SCAN", "program": "dft", "known_error": "In our tests on 74 crystals, 83 quadrupole couplings of various elements lay typically 10% from the measured ones, and within 25% four times in five, though small ones can be far off."}, "notes": ["The gradients are for atoms at rest. Vzz is the tensor's principal value of largest size. A coupling is the size of eQVzz/h, for the isotope's tabulated quadrupole moment Q (Stone, IAEA, INDC(NDS)-0833, 2021). A site's number counts its element's sites in the structure's order.", "Spin–orbit coupling is left out, which can move the gradients at and beside Pt and In. In our tests it moved some heavy elements' by next to nothing, and Bi's in Bi₂Se₃ by over half."], "caution": "Some of these results are doubtful; see the notes after them.", "structure": {"cell": {"a": 6.993, "b": 9.954, "c": 3.416}, "sites": [["Pt", "2a", 0, 0, 0], ["Pt", "4f", 0.25, 0.25, 0.5], ["In", "2b", 0.5, 0, 0], ["O", "4j", 0, 0.3514, 0.5], ["O", "8p", 0.213, 0.1302, 0]], "relaxed_in": "r²SCAN", "starting_structure": "a calculated one from the Alexandria database"}, "values": {"sites": {"Pt1": {"Vzz_1e21_V_per_m2": null}, "Pt2": {"Vzz_1e21_V_per_m2": null}, "In": {"Vzz_1e21_V_per_m2": -4.62, "asymmetry": 0.86, "Vzz_axis": "along b", "isotope": "115In", "quadrupole_coupling_size_MHz": 86.2, "highest_NQR_line_MHz": 13.5}, "O1": {"Vzz_1e21_V_per_m2": -9.58, "asymmetry": 0.5, "isotope": "17O", "quadrupole_coupling_size_MHz": 5.93, "highest_NQR_line_MHz": 1.7}, "O2": {"Vzz_1e21_V_per_m2": -8.96, "asymmetry": 0.67, "isotope": "17O", "quadrupole_coupling_size_MHz": 5.55, "highest_NQR_line_MHz": 1.55}}}, "ground_state": {"method": "r²SCAN", "program": "dft", "energy_above_hull_meV_per_atom": 81, "magnetic_order": "none"}, "notes_on_the_results": {"notes": ["In 10²¹ V/m², Vzz comes out as +10.8 (asymmetry 0.44) at Pt1 and +6.05 (asymmetry 0.35) at Pt2. That isn't given as a value, since it's what is left of large parts that cancel, on which our codes have disagreed.", "By Löwdin's projections, In's p orbital along the axis of Vzz holds 0.41 electrons, and the two across it 0.38 each on average. These counts move charge from anions to cations, so they compare only between sites with like neighbours, and to about 0.03 electron. In our tests an imbalance of under 0.2 electron followed the gradient poorly.", "At O1 and O2, a coarser mesh of k-points may change the gradient by up to a quarter, or by 0.04 × 10²¹ V/m² where it is small.", "Where the asymmetry is near 1, Vzz's sign and axis say little."]}, "run_times": {"this_property": ["r²SCAN single point with electric field gradients, 2 runs (10 atoms): 11 s (1,620 k-points) and 20 s (3,264 k-points) on 16 vCPUs (AMD EPYC).", "r²SCAN single point (10 atoms, 768 k-points, spin-polarised): 53 s on 16 vCPUs (AMD EPYC).", "Together these used 22 vCPU-minutes."]}}